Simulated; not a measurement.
{"formula": "MgTiO3", "space_group": "R-3", "property": "an insulator's quasiparticle gap, as photoemission measures it", "method": {"name": "G₀W₀, starting from the crystal as relaxed in r²SCAN", "program": "dft", "settings": {"start": "r²SCAN"}, "as_run": ["G₀W₀ from r²SCAN, by the DFT code, on the structure that r²SCAN relaxed in the DFT code, with the screening's full dependence on frequency and without spin–orbit coupling or phonons."], "by_quantity": ["band gap, least direct gap: G₀W₀ from r²SCAN"], "in_general": "One step of many-body perturbation theory corrects a starting functional's band edges for screened exchange and correlation. Excitons, phonons and spin–orbit coupling, which usually lower absorption edges, are left out. Started from r²SCAN it averaged 0.1 eV above 24 simple solids' measured gaps, and started from HSE06 0.3, scattering by 0.2. Those tests extrapolated the basis, where this calculation takes the DFT code's correction for it, and their errors needn't hold where compact d or f levels form a band edge. The DFT code calculates the quasiparticle levels. Our own scripts extrapolate them in k-points, apply the DFT code's correction for the incomplete basis, interpolate the corrections onto the crystal's denser bands, and for heavy atoms may estimate spin–orbit coupling from its effect in r²SCAN."}, "notes": ["G₀W₀ from r²SCAN, by the DFT code, on the structure that r²SCAN relaxed in the DFT code, with the screening's full dependence on frequency and without spin–orbit coupling or phonons."], "caution": "Some of these results are doubtful; see the notes after them.", "values": {"band_gap_by_G₀W₀_from_r²SCAN_in_eV": 5.73, "least_direct_gap_by_G₀W₀_from_r²SCAN_in_eV": 5.73, "excess_of_the_least_direct_gap_over_the_band_gap_by_G₀W₀_from_r²SCAN_in_eV": 0}, "structure": {"cell": {"a": 5.054, "c": 13.879}, "sites": [["Mg", "6c", 0, 0, 0.1454], ["Ti", "6c", 0, 0, 0.356], ["O", "18f", 0.0177, 0.3717, 0.92]], "relaxed_in": "r²SCAN", "starting_structure": "a measured one from the Crystallography Open Database"}, "notes_on_the_results": {"notes": ["Band gap by G₀W₀: 5.73 eV, direct, at a point near k = (0.45, −0.44, 0.26). Other k-points, in another valley or along a flat band, lie so near an edge in energy that whether the gap is direct is too close to tell. Taken at face value, the valence band is 0.01 eV lower at Γ than at a point near k = (0.45, −0.44, 0.26), and the conduction band is about as high at a point near k = (0.17, 0.33, 0.58) as at a point near k = (0.45, −0.44, 0.26). Here k is in the reciprocal axes of the conventional cell.", "In r²SCAN, G₀W₀'s two edge states lie 4.07 eV apart. With bare exact exchange in place of r²SCAN's exchange and correlation they would lie 16.4 eV apart, so screening takes back 10.7 eV. The quasiparticles' weights Z are 0.76 at the top and 0.75 at the bottom.", "Convergence: 64 k-points, with the screening and the empty bands cut off at 100 eV, give an unconverged 5.80 eV between the final edge states. Extrapolating the mesh, from 27 and 64 points, changes that by −0.01 eV. The DFT code's own correction for the incomplete basis, taken from two further runs on that finer mesh, one without it and one with it and with the program's own choice of bands and screening cutoff, changes those states' separation by −0.07 eV. An edge lies between the mesh's points, where the correction is interpolated. The numerical error is about ±0.25 eV, mostly from the basis. That error's share from the basis isn't measured for this crystal, but is taken as 40% of the correction, and at least 0.25 eV.", "The compact d levels of Ti converge very slowly with the basis in GW, so where they form a band edge, the gap rests on the DFT code's correction for that basis, and may be off by a few tenths of an eV. But its accuracy isn't established for Ti, where the error may be larger."], "on_the_method": {"caveats": ["The compact d levels of Ti converge very slowly with the basis in GW, so where they form a band edge, the gap rests on the DFT code's correction for that basis, and may be off by a few tenths of an eV. But its accuracy isn't established for Ti, where the error may be larger.", "An edge lies between the mesh's points, where the correction is interpolated. The numerical error is about ±0.25 eV, mostly from the basis. That error's share from the basis isn't measured for this crystal, but is taken as 40% of the correction, and at least 0.25 eV."], "uncertainty_of_the_calculation": {"band gap": "0.25 eV"}}}, "run_times": {"this_calculation": ["G₀W₀@r²SCAN quasiparticle energies with their ground state, 2 runs (10 atoms, 272 bands, 100 eV screening cutoff): 74 s (3×3×3 k-mesh) and 5.7 min (4×4×4 k-mesh) on 4 vCPUs (Intel Xeon).", "G₀W₀@r²SCAN quasiparticle energies without the basis correction, with their ground state (10 atoms, 4×4×4 k-mesh, 272 bands, 100 eV screening cutoff): 42 s on 4 vCPUs (Intel Xeon).", "G₀W₀@r²SCAN quasiparticle energies with the basis correction, with their ground state (10 atoms, 4×4×4 k-mesh, 209 bands, 101 eV screening cutoff): 41 s on 4 vCPUs (Intel Xeon).", "r²SCAN single point with band energies (10 atoms, 98 k-points, bands at 5 k-points): 3 s on 4 vCPUs (Intel Xeon).", "Together these used 33 vCPU-minutes."]}}